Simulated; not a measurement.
{"property": "XPS core-level shifts at a defect", "host": "zinc-blende InP", "formula": "InP", "space_group": "F-43m", "defect": "Cd on a site of In next to a vacancy of P", "symbol": "Cd_In–v_P(0)", "charge": 0, "series": ["Core-level shifts of Cd in zinc-blende InP", "Core-level shifts of the host's atoms around a guest on a site of In next to a vacancy of P in zinc-blende InP"], "method": "Every value is calculated by DFT, and not measured, in the plane-wave PAW program VASP 6.6.1. The cell has 216 sites, on a lattice from r²SCAN in our DFT code, with one mean-value k-point, a cutoff of 320 eV and the PAW files Cd, In and P_GW. The In that gets a hole has In_d instead, whose d shell is in the valence, both with the hole and without, but not in the relaxation or the table of atoms. The start is the lowest state of this charge in an earlier search of many sites, shapes and spins, in r²SCAN and HSE06. Its relaxation is in the meta-GGA r²SCAN, as a closed shell. That state's bonds, charges and core levels are used to choose at most three atoms, within 5.5 Å of the defect. On that structure, r²SCAN, the screened hybrid HSE06 and the GGA PBEsol give each one's binding energy as the difference of two total energies (ΔSCF), without and with a whole core hole. Its electron leaves the cell, the valence electrons relax, and the atoms and the other core electrons are held. The hole has no spin, and there is no spin–orbit coupling. Such an energy holds a constant of the PAW file, so only its shift is given, from a reference in the same supercell. Our own code aligns each cell with the perfect one by its far atoms' core levels, and takes out the potential of a charged defect's images, as Kumagai and Oba's point charges (Phys. Rev. B 89, 195205) in the crystal's calculated static permittivity. Bader charges are from critic2, with the smooth valence density summed in the whole density's basins, so they can differ from all-electron ones. The warm-ups start from neutral atoms' density, which in a charged cell draws a harmless warning from VASP's mixer (BRMIX).", "definitions": "A positive shift is to a higher binding energy. It's that between two peaks of one sample, with one Fermi level, in the limit of few defects. A defect that moves the Fermi level also moves all the peaks together, which isn't counted. A charged defect's own potential is counted, with no screening by free carriers or by a nearby defect of the other sign. The initial-state part is from the Kohn–Sham core level in the ground state, and the screening part is the rest, which is negative where the electrons screen the hole better than at the reference. The final state is the one that an SCF with a closed shell reached, and there are no satellites, widths or intensities. Few atoms lie beside a dilute defect, so a shift doesn't show that its peak could be seen. A small v is a vacancy.", "lab_check": "This method missed its lab check, whose mark was a mean miss of 25%. On 36 shifts of a host's atom with one or two known bonds changed, r²SCAN's mean miss was 0.63 eV, or 56% of the measured shifts' mean size (59% in HSE06 and 52% in PBEsol). Of the 34 that were measured at 0.3 eV or more, it gave 33 the right sign and 1 almost no shift, but it gave the smaller shift of Si–H in silicon the wrong sign. All are lines of O, C, Si, Ge or As, so no metal's line was checked, and none was measured at a lone defect in a bulk crystal. They are of the same bond at a surface, at an interface or in a film, where its strain, screening and charge differ. Our shift was too large in 13 of the 14 where our defect was charged (mostly O–H), and too small in 15 of the 22 where it was neutral. On 6 shifts between two forms of a guest, mostly in heavily doped or implanted samples, r²SCAN's mean miss was 2.55 eV (89%), with every sign right. Most of that miss is from two shifts in SiO₂ between forms of opposite charge, which it made about 2.5 times too large.", "known_error": "In our tests in r²SCAN, a cell about twice as large moved 35 shifts at 16 charged defects by a mean 0.02 eV (1.5% of their mean size) and at most 0.08, and 12 shifts at 6 neutral ones by a mean 0.04 eV (6%) and at most 0.15, at a deep defect in silicon. A cutoff of 600 eV with harder PAW files for the light elements moved 20 shifts by a mean 0.01 eV (0.7%). Like atoms' core levels in the perfect cells differ by up to 0.04 eV, and mostly by under 0.01, so a shift of under 0.1 eV means little. Searching 61 defects again, with three times the random moves, found a lower state at 7 of their 183 stable charges (4%).", "notes": ["Any electrons in the empty site are counted in its neighbours' Bader charges, and can be shared out unevenly among like atoms, so only their sum is reliable.", "With one k-point, atoms that should be alike beside a deep defect in silicon can differ in their places and shifts, and the most shifted of them is the one given. This host's narrow gap probably gives it the same error.", "In our tests on a few gas molecules, the frozen core of this PAW file for P made P 2p shifts about 8% larger than all-electron ΔSCF's in PySCF."], "lines": [{"line": "Cd 3d", "atom": "Cd1", "which": "the defect's own Cd", "neighbours_in_r²SCAN": "3 P at 2.49 Å", "Bader_charge_in_r²SCAN_e": 0.54, "against": "the line of Cd_In(-1) in the same crystal", "shift_eV": {"r²SCAN": 0.8, "HSE06": 0.83, "PBEsol": 0.7}, "agreement_between_methods": "The three methods agree on the sign. They span 0.13 eV, or 17% of their mean size.", "parts_in_r²SCAN_eV": {"initial_state": 0.74, "screening": 0.06}, "alignment_and_images_included_in_r²SCAN_eV": 0.13, "reference_sites_in_r²SCAN": [{"neighbours": "4 P at 2.55 Å", "Bader_charge_e": 0.6}]}, {"line": "P 2p", "atom": "P4", "which": "the P whose bonds the defect changes most, or one of several such, which is on or near a site of its own, 2.5 Å from the nearest part of the defect", "neighbours_in_r²SCAN": "1 Cd at 2.49 Å and 3 In at 2.54 to 2.55 Å", "Bader_charge_in_r²SCAN_e": -0.82, "against": "the line of P in the perfect crystal", "shift_eV": {"r²SCAN": -0.22, "HSE06": -0.24, "PBEsol": -0.19}, "agreement_between_methods": "The three methods agree on the sign. They span 0.05 eV, or 23% of their mean size.", "parts_in_r²SCAN_eV": {"initial_state": -0.23, "screening": 0.01}, "alignment_and_images_included_in_r²SCAN_eV": -0.06, "reference_sites_in_r²SCAN": [{"neighbours": "4 In at 2.56 Å", "Bader_charge_e": -0.82}]}, {"line": "In 3d", "atom": "In3", "which": "the In whose bonds the defect changes most, or one of several such, which is on or near a site of its own, 2.1 Å from the nearest part of the defect", "neighbours_in_r²SCAN": "3 P at 2.61 to 2.67 Å and 1 In at 3.19 Å", "Bader_charge_in_r²SCAN_e": 0.56, "against": "the line of In in the perfect crystal", "shift_eV": {"r²SCAN": -0.05, "HSE06": -0.01, "PBEsol": -0.07}, "agreement_between_methods": "The three methods agree that it's within 0.1 eV of zero. They span 0.06 eV.", "parts_in_r²SCAN_eV": {"initial_state": 0.12, "screening": -0.17}, "alignment_and_images_included_in_r²SCAN_eV": -0.06, "reference_sites_in_r²SCAN": [{"neighbours": "4 P at 2.56 Å", "Bader_charge_e": 0.82}]}], "structure_in_r²SCAN": {"shape": "One Cd lies 0.34 Å from a 4-fold site of In, with 3 P at 2.49 Å. A 4-fold site of P is empty, 2.90 Å from the Cd. Of the host's other atoms, these have drawn together: In–In from 4.18 to 3.19 Å.", "largest_force_eV_per_Å": 0.02, "triplet_above_the_closed_shell_at_this_structure_and_k_point_eV": 1.47, "references": {"Cd_In(-1)": "One Cd lies on a 4-fold site of In, with 4 P at 2.55 Å."}, "primitive_cell_Å": ["2.9534 -2.9534 0.0000", "-2.9534 0.0000 -2.9533", "2.9534 2.9534 0.0000"], "supercell_matrix": [[-3, -6, -3], [-3, 0, 3], [-3, 0, -3]], "nearest_image_Å": 17.7}, "run_times": ["r²SCAN relaxation in VASP, with core levels and a triplet's single point, 2 runs (215 to 216 atoms): 994 to 1,228 s each on 16 vCPUs (AMD EPYC, Intel Xeon).", "r²SCAN relaxation of the perfect cell in VASP, with core levels (216 atoms): 286 s on 16 vCPUs (Intel Xeon).", "r²SCAN single point in VASP, and its Bader charges in critic2, 3 runs (215 to 216 atoms): 283 to 446 s each on 16 vCPUs (AMD EPYC, Intel Xeon).", "r²SCAN single points without a core hole and with each, in VASP, from a semilocal warm-up, 5 runs (215 to 216 atoms): 763 to 1,058 s each on 16 vCPUs (AMD EPYC, Intel Xeon).", "HSE06 single point without a core hole, in VASP, from a semilocal warm-up, 5 runs (215 to 216 atoms): 1,266 to 2,700 s each on 16 vCPUs (AMD EPYC, Intel Xeon).", "HSE06 single point with a core hole, in VASP, from a semilocal warm-up, 6 runs (215 to 216 atoms): 1,462 to 2,738 s each on 16 vCPUs (AMD EPYC, Intel Xeon).", "PBEsol single points without a core hole and with each, in VASP, from a semilocal warm-up, 5 runs (215 to 216 atoms): 291 to 674 s each on 16 vCPUs (AMD EPYC, Intel Xeon).", "PBEsol single point without a core hole, in VASP, from a semilocal warm-up (216 atoms): 126 s on 16 vCPUs (Intel Xeon)."]}